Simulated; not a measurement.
{"formula": "NbPd15Sn4", "space_group": "P4/mmm", "property": "plasma frequency and Fermi velocity", "method": {"name": "r²SCAN", "program": "The DFT code and BoltzTraP2 26.3.1", "known_error": "In our tests on 28 metals, its plasma frequencies missed the measured ones by 13% in the median and were mostly too high, most of all in the magnets Fe and FeSn, at 1.7 and 2.6 times the measured."}, "notes": ["BoltzTraP2 interpolated the bands from 180 irreducible k-points. The sums over the Fermi surface are at 300 K, without spin–orbit coupling. The plasma frequency is Drude's, unscreened. All electrons are taken to have one mean free path λ, which isn't calculated. Correlations that make electrons heavier are left out."], "values": {"plasma_frequency_eV": 1.9, "rms_fermi_velocity_1e5_m_per_s": 3.94, "resistivity_times_mean_free_path_1e-16_ohm_m2": 56.2, "lowest_plasma_frequency_eV": 1.23, "highest_plasma_frequency_eV": 2.16, "resistivity_times_mean_free_path_along_best_axis_1e-16_ohm_m2": 43.1, "resistivity_times_mean_free_path_along_worst_axis_1e-16_ohm_m2": 144}, "structure": {"cell": {"a": 3.986, "c": 19.978}, "sites": [["Nb", "1a", 0, 0, 0], ["Pd", "1c", 0.5, 0.5, 0], ["Pd", "2e", 0, 0.5, 0.5], ["Pd", "2h", 0.5, 0.5, 0.1961], ["Pd", "2h", 0.5, 0.5, 0.3987], ["Pd", "4i", 0, 0.5, 0.0947], ["Pd", "4i", 0, 0.5, 0.2985], ["Sn", "2g", 0, 0, 0.2013], ["Sn", "2g", 0, 0, 0.4004]], "relaxed_in": "r²SCAN", "starting_structure": "a calculated one from the Alexandria database"}, "ground_state": {"method": "r²SCAN", "program": "dft", "energy_above_hull_meV_per_atom": 0, "magnetic_order": "none"}, "notes_on_the_results": {"notes": ["The plasma frequency is 2.16 eV in the ab plane and 1.23 along c, with a root mean square of 1.90. On their own k-mesh, these sums have 0.14 states per eV and atom at the Fermi level.", "The resistivity times λ is 43.1 × 10⁻¹⁶ Ω m² in the ab plane and 144 along c, with a harmonic mean of 56.2."]}, "run_times": {"this_property": ["r²SCAN single point with band energies, 5 runs (20 atoms, 144 k-points): from 11 s (bands at 40 k-points) to 83 s (bands at 320 k-points) on 16 vCPUs (Intel Xeon), summing to 3.7 min.", "BoltzTraP2, band interpolation and Boltzmann transport, 3 runs (20 atoms, 12 bands): from 5 s (40 irreducible k-points) to 6 s (180 irreducible k-points) on 4 vCPUs (Intel Xeon), summing to 17 s.", "Together these used 61 vCPU-minutes."]}}